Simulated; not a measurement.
{"formula": "K3MnRe2O9", "space_group": "P-3m1", "property": "orbital make-up of the electronic states", "method": {"name": "r²SCAN+U (U = 1.7 eV on Mn), with Löwdin's projections of the states", "program": "our DFT code", "known_error": "In our tests on eleven compounds of Cr to Ni, VASP's U, which acts on other orbitals than our DFT code's, gave the d states 1 to 9 points more of the valence edge, in one made the lowest empty state another band's, and moved the d states' centre up by up to 0.4 eV and the anion's p down by up to 0.6 in the five where those were compared, while another choice of orbitals often changes a share by 10 to 60% of itself."}, "notes": ["Our DFT code projects the states on free atoms' orbitals, made orthogonal by Löwdin's method, and our own script averages over energy, so counts and shares are approximate.", "A shell's centre is the mean energy of the middle 80% of its filled states, over all its element's atoms, and its marks are the means around their 10% and 90% points. Its count includes its share of the bonds, so a formally empty shell has one too.", "What a shell has below the lowest energy that is counted, as in the 2s bands of N, O and F, is left out, so its count can be short.", "Energies are from the Fermi level, and states are counted down to −12 eV, or −17 for K 3p. A shell may have gaps between its marks, so its centre is a mean and needn't be a level. Weight in a distant band can pull a mark far out, and the centre too.", "The U lowers the filled states of the shell that it acts on and raises the empty ones, so these figures depend on its size.", "Densities of states are of both spins, and are converged to about 5%, except beside narrow peaks and in dips. Those at the Fermi level are averaged over about 0.1 eV, so beside a steep edge they take in its tail.", "The empty d shell of K isn't projected on, though those of Ca, Sr and Ba are. So the other atoms' figures take in part of that weight, and can read up to about a fifth higher than they would beside one of those three.", "The rest of the states lies in shells that aren't named, such as most elements' outer s, or in no orbital, as between the atoms. Most metals' empty p shells aren't projected on, so their neighbours' counts and shares take in part of that weight.", "These states are calculated without spin–orbit coupling, which would split Re 5d.", "The remaining notes are on the crystal's structure and ground state.", "r²SCAN+U can choose the wrong magnetic order, or give one to a crystal that really has none."], "caution": "The crystal's structure or ground state is in some doubt; see the notes after the results.", "values": {"filled_shells": {"K 3p": {"electrons_per_atom": 6.0, "centre_eV": -13.23, "lower_mark_eV": -13.4, "upper_mark_eV": -12.9}, "Mn 3d": {"electrons_per_atom": 5.1, "centre_eV": -3.28, "lower_mark_eV": -6.1, "upper_mark_eV": -1.4}, "Re 5d": {"electrons_per_atom": 4.0, "centre_eV": -6.62, "lower_mark_eV": -8.3, "upper_mark_eV": -3.2}, "O 2p": {"electrons_per_atom": 4.9, "centre_eV": -4.51, "lower_mark_eV": -7.4, "upper_mark_eV": -2.5}}, "states_at_the_fermi_level_per_eV_per_atom": 0.16, "mean_states_per_eV_per_atom_in_ranges_from_the_fermi_level": {"−1.5 to 0 eV": 0.1, "−0.3 to 0 eV": 0.14, "0 to 0.3 eV": 0.22, "0 to 1.5 eV": 0.43}, "shares_at_the_fermi_level_percent": {"Re 5d": 54, "O 2p": 39, "Mn 3d": 2, "the rest": 4}, "states_at_the_fermi_level_per_eV_per_atom_of_its_element": {"Mn 3d": 0.055, "Re 5d": 0.67, "O 2p": 0.11}}, "structure": {"cell": {"a": 5.6, "c": 6.927}, "sites": [["K", "1a", 0, 0, 0], ["K", "2d", "1/3", "2/3", 0.3353], ["Mn", "1b", 0, 0, 0.5], ["Re", "2d", "1/3", "2/3", 0.8297], ["O", "3e", 0.5, 0, 0], ["O", "6i", 0.1762, 0.8238, 0.6869]], "relaxed_in": "r²SCAN+U (U = 1.7 eV on Mn)", "starting_structure": "a calculated one from the Alexandria database"}, "ground_state": {"method": "r²SCAN+U", "program": "our DFT code", "energy_above_hull_meV_per_atom": 36, "magnetic_order": "ferromagnetic"}, "notes_on_the_results": {"notes": ["Within 1.5 eV of the Fermi level the density of states, per eV and atom and averaged over about 0.1 eV, is highest (0.68) at +1.05 eV. Unaveraged, it is under 0.002, as in a gap or a very light band, from about −1.13 to −0.73 eV.", "The remaining notes are on the crystal's structure and ground state.", "The Mn ions lie on a symmetry axis and, by a rough count from the net moment, may have their d level partly filled. Uniform strains that split it led to no clearly lower state, but no run started from a Jahn–Teller distortion that alternates from ion to ion. So r²SCAN+U could have missed a gap that needs such a distortion, or an order of the orbitals or charges.", "The electrons with a U may settle in several states, and this is the lowest that a search found in this cell.", "The ground state's Fermi level lies about 0.8 eV above a gap of about 0.4 eV, with 1 electron between them for every 15 atoms.", "The crystal comes out as a metal with its U, which suits insulators: a U favours moments, and an order of charges or orbitals that would open a gap can be missed."]}, "run_times": {"this_property": ["Our DFT code, r²SCAN+U single point with density of states (15 atoms, 320 k-points, 1,960-point k-mesh for the density of states, spin-polarised): 80 s on 16 vCPUs (Intel Xeon)."]}}